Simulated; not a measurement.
{"formula": "Cr", "space_group": "Im-3m", "property": "dilute substitutional solute", "of": {"solute": "Si"}, "method": {"name": "r²SCAN supercell, relaxed in a fixed cell and corrected for its strain", "program": "dft", "known_error": "In pure non-magnetic metals, plain r²SCAN missed 22 measured heats of solution by 0.13 eV on average and up to 0.5, 32 changes of volume by 0.6 Å³ and up to 3.8, with transition metals' the worst, and 18 bindings with a vacancy by 0.07 eV and up to 0.2, and all three heats at saturation were 0.3 to 0.7 eV too high; no magnet was checked in this functional."}, "notes": ["One atom of Si took the place of one of Cr in an antiferromagnetic supercell of 64 atoms that repeats every 10.3 Å, and the atoms were relaxed in the fixed cell.", "No site between the atoms was calculated. Each relaxation kept its starting symmetry, so a lower form with less would have been missed. Zero-point motion and the entropy of vibrations are left out.", "The remaining notes are on the crystal's structure and ground state.", "r²SCAN can give a metal moments that are too large, or that the real one lacks, and can choose the wrong order.", "r²SCAN's large moments on Cr made several metals' volumes over 5% too large in our tests."], "caution": "The crystal's structure or ground state is in some doubt; see the notes after the results.", "structure": {"cell": {"a": 2.961}, "sites": [["Cr", "2a", 0, 0, 0]], "relaxed_in": "r²SCAN", "starting_structure": "a measured one from the Crystallography Open Database"}, "values": {"replaces": "Cr", "heat_of_solution_from_its_element_eV": -0.54, "heat_of_solution_at_saturation_eV": 0.1, "change_of_volume_Å3_per_solute_atom": -6.8}, "ground_state": {"method": "r²SCAN", "program": "dft", "energy_above_hull_meV_per_atom": 0, "magnetic_order": "antiferromagnetic"}, "notes_on_the_results": {"notes": ["Its heat of solution is −0.54 eV, counted from Si (space group Fd-3m), so dissolving it gives off heat. At saturation the heat is 0.10 eV, with a chemical potential, counted from the element at 0 K, of −0.64 eV for Si, in equilibrium with solid Cr₃Si from the Materials Project. The higher that is, the less dissolves.", "Relaxing moves the nearest atoms: 14 Cr by 0.01 Å inwards on average. By the cell's stress and the host's bulk modulus, each atom of Si would shrink the crystal by 6.8 Å³, or 53% of a mean atom's volume. For the fixed cell's strain, 0.01 eV has been taken off its energy there. The Si has next to no moment.", "The remaining notes are on the crystal's structure and ground state.", "Its volume ends 8% larger than in the measured structure from which it began, which is beyond the usual error.", "Learned potentials relaxed some other structures of this formula and put them higher, and DFT didn't calculate them, so one may still be lower."]}, "run_times": {"this_property": ["Choice of a supercell: 4 s on 16 vCPUs (AMD EPYC).", "r²SCAN single point, 3 runs (2 atoms, 6,912 k-points, spin-polarised): 6 to 7 s each on 4 vCPUs (AMD EPYC), summing to 19 s.", "r²SCAN single point (64 atoms, 6×6×6 k-mesh, spin-polarised): 87 s on 16 vCPUs (AMD EPYC).", "r²SCAN relaxation in a fixed cell, 2 runs (64 atoms, 3×3×3 k-mesh, spin-polarised): 26 s (2 steps) and 42 s (5 steps) on 16 vCPUs (AMD EPYC).", "Together these used 44 vCPU-minutes.", "Its runs, timed or not, include those on the perfect crystal, but not any shared ones behind its elements' energies and its competing phases."]}}